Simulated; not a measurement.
{"formula": "Na2In2GeS6", "space_group": "Cc", "property": "the band gap in LAK, TASK, mTASK or HLE17, semilocal stand-ins for a hybrid", "method": {"name": "a meta-GGA made for gaps, starting from the crystal as relaxed in r²SCAN+rVV10", "program": "VASP 6.6.1", "settings": {"functional": "LAK"}, "run_in": "LAK", "in_general": "Each meta-GGA is self-consistent on the ground state's structure and magnetic order, without spin–orbit coupling. Against measured gaps, our mean signed errors for s–p semiconductors and for insulators over 4.5 eV were: TASK +0.1 and −0.5 eV, mTASK +0.4 and +0.5, LAK −0.2 and −2.4, HLE17 −0.3 and −1.7, and r²SCAN −0.6 and −2.5. All were low for oxides with empty d shells, and TASK averaged −0.7 in oxides and fluorides. VASP gives the levels, and our own scripts find the band edges. Any check in GPAW calls Libxc through a wrapper of our own for LAK and HLE17, and makes some of its PAW files afresh."}, "values": {"band_gap_in_LAK_in_eV": 3.01, "excess_of_the_least_direct_gap_over_the_band_gap_in_LAK_in_eV": 0}, "structure": {"cell": {"a": 12.164, "b": 7.771, "c": 12.294, "beta": 109.05}, "sites": [["Na", "4a", 0, 0.0754, 0], ["Na", "4a", 0.2203, 0.3023, 0.6684], ["In", "4a", 0.0396, 0.4184, 0.3131], ["In", "4a", 0.3543, 0.0649, 0.0073], ["Ge", "4a", 0.2927, 0.2241, 0.2538], ["S", "4a", 0.02, 0.2758, 0.4832], ["S", "4a", 0.2156, 0.0022, 0.8099], ["S", "4a", 0.2173, 0.2526, 0.0655], ["S", "4a", 0.251, 0.4558, 0.3399], ["S", "4a", 0.4169, 0.1965, 0.626], ["S", "4a", 0.4843, 0.2294, 0.3021]], "relaxed_in": "r²SCAN+rVV10", "starting_structure": "a measured one from the Crystallography Open Database"}, "notes_on_the_results": {"notes": ["Band gap in LAK, by VASP, on the structure that r²SCAN+rVV10 gave: 3.01 eV, direct, at Γ.", "Band gap in r²SCAN+rVV10 itself, by our DFT code in the ground state: 2.71 eV, direct, at Γ."]}, "run_times": {"this_calculation": ["VASP, LAK ground state and band-edge search (22 atoms, 24 k-points): 19 min on 16 vCPUs (AMD EPYC)."]}}